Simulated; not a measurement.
{"formula": "ZnBeSe2", "space_group": "Pna2_1", "property": "surface energy and band edges", "of": {"face": "(0 1 0)", "termination": "Se, with ZnBe at 0.11 Å beneath it as cut", "pattern": "2 of 2 that end so"}, "method": {"name": "r²SCAN on a slab, with HSE06 for the band edges that are marked so", "program": "dft", "known_error": "In our tests on ten faces, ionisation energies were on average 0.4 eV off in HSE06 and 0.8 in r²SCAN, and up to 1.1 and 1.7 too low (MgO), and seven faces' affinities 0.3 and 0.4 eV off on average, and up to 0.9 and 1.2; the surface energy is untested."}, "notes": ["The cut breaks 4.8 Be–Se (2.23 Å) and 4.8 Zn–Se (2.45 Å) bonds per nm², for the two new faces together.", "The slab is bare and stoichiometric. A learned potential (PET-OMat) chose its cut and starting positions, from which r²SCAN relaxed it, with its middle held. A reconstruction may have been missed.", "The remaining notes are on the crystal's structure and ground state.", "The gap in r²SCAN is typically 20 to 30% too narrow, by our tests."], "values": {"surface_energy_J_per_m2": 0.43, "ionisation_energy_eV": 5.99, "electron_affinity_eV": 2.83, "ionisation_energy_hse06_eV": 6.3, "electron_affinity_hse06_eV": 2.66, "gap_at_face_eV": 3.17, "tensile_surface_stress_averaged_over_directions_N_per_m": 0.2, "outer_atoms_move_out_from_slab_middle_A": {"Se": 0.12}}, "structure": {"cell": {"a": 6.584, "b": 7.651, "c": 6.283}, "sites": [["Zn", "4a", 0.0872, 0.1239, 0], ["Be", "4a", 0.0776, 0.6255, 0.0015], ["Se", "4a", 0.0683, 0.6108, 0.6435], ["Se", "4a", 0.0976, 0.1392, 0.6108]], "relaxed_in": "r²SCAN", "starting_structure": "a calculated one from the Alexandria database", "slab": {"atoms": 48, "thickness_A": 23.0, "surface_cell": {"a": 6.28, "b": 6.58, "gamma": 90.0}}}, "ground_state": {"method": "r²SCAN", "program": "dft", "energy_above_hull_meV_per_atom": 13, "magnetic_order": "none"}, "notes_on_the_results": {"notes": ["Another cut of this face gives 0.42 J/m²."]}, "run_times": {"this_property": ["The learned potential PET-OMat, first guess at the structure, which DFT may not use (16 atoms): 16 s on 4 vCPUs (AMD EPYC).", "The learned potential PET-OMat, screening and relaxations of candidate slabs, 3 runs (at most 128 atoms): from 43 s (1 face) to 6.5 min (13 faces) on 16 vCPUs (AMD EPYC), summing to 8.8 min.", "r²SCAN relaxation in a fixed cell, 10 runs (cell with vacuum): from 18 s (32 atoms, 9 k-points, 4 steps) to 61 s (80 atoms, 6 k-points, 4 steps) on 16 vCPUs (AMD EPYC), summing to 5.6 min.", "r²SCAN single point, 14 runs (cell with vacuum): from 15 s (48 atoms, 4 k-points) to 66 s (80 atoms, 8 k-points) on 16 vCPUs (AMD EPYC), summing to 7.4 min.", "r²SCAN single point, 6 runs: from 18 s (16 atoms, 48 k-points) to 28 s (32 atoms, 4 k-points, cell with vacuum) on 4 vCPUs (AMD EPYC), summing to 2.3 min.", "r²SCAN single point with band energies, 5 runs (cell with vacuum): from 58 s (48 atoms, 12 k-points, bands at 20 k-points) to 2.4 min (80 atoms, 8 k-points, bands at 17 k-points) on 16 vCPUs (AMD EPYC), summing to 8.0 min.", "r²SCAN single point with band energies, 2 runs (16 atoms, bands at 1 k-point): 14 s (3×3×3 k-mesh) and 16 s (36 k-points) on 4 vCPUs (AMD EPYC).", "HSE06 single point with band energies (16 atoms, 3×3×3 k-mesh, bands at 3 k-points): 33 s on 16 vCPUs (AMD EPYC).", "HSE06 single point, 5 runs (4 k-points, cell with vacuum): from 29 s (32 atoms) to 75 s (48 atoms) on 16 vCPUs (AMD EPYC), summing to 4.1 min.", "Together these used 9.4 vCPU-hours.", "These runs were for 5 cuts of its faces together."]}}